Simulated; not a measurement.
{"material": "amorphous ZrO₂ on SiGe", "family": "amorphous insulators on silicon, germanium and other cubic channels", "design": {"channel": "SiGe", "host": "Zr", "guest": null, "share": 0.4, "nitrogen": 0}, "what": "one periodic stack of amorphous ZrO₂ and SiGe(001), with two interfaces", "formula": "Zr38Ge44O92Si44", "method": "A stack is periodic, with two abrupt interfaces on SiGe(001), and has no native oxide, interlayer, hydrogen or fixed charge. The insulator has just enough extra anions to take the electrons of the faces' cut bonds. The channel is an unstrained, ordered cell of eight atoms, and not a random alloy. The insulator was melted and quenched between the faces by the learned potential PET-MAD, with every mass set to 25 u, under restraints that keep the channel whole, its back bonds free of anions, the anions apart and the film unpolarised. Then r²SCAN relaxed it for up to about eight steps at one k-point, with the channel's inner planes held, and lined up the two sides by the potentials at their atoms. The insulator's edges are medians over 6 cells of the glass alone, which PET-MAD quenched and r²SCAN relaxed. They are from PBE0 with 1/ε∞ of exact exchange, in one snapshot of PET-MAD's zero-point and 300 K vibrations. The channel's edges are HSE06's at r²SCAN's lattice, with the valence edge raised as spin–orbit coupling raises r²SCAN's. The code is our DFT code, but for the channel's lattice and spin–orbit shift and the glass's ε∞, which are VASP's.", "check_against_measurements": {"summary": "This method failed its check, against internal photoemission from one group on 12 channels and photoemission from seven groups on silicon. Between channels, a change in the insulator's conduction edge over the channel's valence edge was 0.68 eV off (root mean square), where 0.5 was allowed and predicting no change gives 0.70. A change of insulator was 0.69 eV off for electrons, against 0.64, and 0.87 for holes, against 0.92. Without silica, both were about twice as far off as predicting no change. Against internal photoemission, the conduction edges of insulators other than silica lay 0.5 eV too low on silicon, on average, and 0.5 eV too high on germanium. Barriers for holes were 0.7 eV too high on average, and Al₂O₃'s and HfO₂'s on silicon 0.9 to 2.3 eV too high. Nine of the alloy channels weren't compared, SiGe among them. The channel's gap, which the barrier for electrons subtracts, is unchecked, as are the density, the permittivity and the bonds.", "properties": {}}, "caveats": ["The potential feels no long-range field, and it sets where the ions near the interface end up, and so the interface's dipole. Melting eight pairs again in r²SCAN moved their mean barriers by up to 0.7 eV, and the standard errors leave that out.", "A stack has a gap if r²SCAN gives it over 0.3 eV at its one k-point. The others are averaged in, and the mean is unsound if they are the majority.", "By our own rule, a cell is partly crystallised if its cations' strongest Bragg peak is over half a perfect crystal's. Glassy ones have 0.15 to 0.4 of it, and some lie between.", "The hybrid's gaps of these glasses can miss those of real films by about 2 eV either way. Silica's is 9.9 eV against a measured 8.9 (Afanas'ev and Stesmans, 2000)."], "this_stack": {"electron_barrier_ev": 1.568, "hole_barrier_ev": 2.999, "r2scan_gap_at_one_k_point_ev": 1.13}, "mean_of_all_stacks": {"electron_barrier_ev": 1.451, "hole_barrier_ev": 3.116, "percent_with_a_gap": 100.0}, "partly_crystallised": false, "strongest_bragg_peak_of_the_cations": 0.483, "mean_atom_of_the_channel_faces": {"bonds_to_insulator_anions": 2.0, "bonds_to_insulator_cations": 0.0, "bonds_along_the_face": 0.0, "share_with_under_four_bonds": 0.0}, "largest_force_left_ev_angstrom": 0.043, "quench_ps": 13.8, "structure_from_learned_potential": {"lattice_angstrom": [[11.106, 0.0, 0.0], [0.0, 11.106, 0.0], [0.0, 0.0, 29.861]], "sites_fractional": [["Si", 0.0579, 0.0179, 0.4686], ["Ge", 0.2401, 0.2459, 0.4623], ["Si", 0.0278, 0.5413, 0.47], ["Ge", 0.249, 0.7413, 0.4643], ["Si", 0.5137, 0.0418, 0.4648], ["Ge", 0.7362, 0.2433, 0.464], ["Si", 0.5345, 0.5309, 0.4637], ["Ge", 0.7465, 0.7363, 0.4716], ["Si", 0.1144, 0.3869, 0.4224], ["Ge", 0.3846, 0.1388, 0.4138], ["Si", 0.1355, 0.8806, 0.4168], ["Ge", 0.3908, 0.6295, 0.4178], ["Si", 0.6283, 0.3849, 0.4175], ["Ge", 0.8946, 0.1233, 0.4259], ["Si", 0.6219, 0.8829, 0.4259], ["Ge", 0.8888, 0.6358, 0.42], ["Si", 0.0037, 0.2526, 0.3745], ["Ge", 0.2551, 0.0068, 0.3706], ["Si", 0.0084, 0.7575, 0.3719], ["Ge", 0.2503, 0.5026, 0.3743], ["Si", 0.5105, 0.2606, 0.3701], ["Ge", 0.7538, 0.0026, 0.3769], ["Si", 0.51, 0.7589, 0.3732], ["Ge", 0.7565, 0.5084, 0.3728], ["Si", 0.1223, 0.125, 0.3254], ["Ge", 0.3778, 0.375, 0.3254], ["Si", 0.1223, 0.625, 0.3254], ["Ge", 0.3778, 0.875, 0.3254], ["Si", 0.6223, 0.125, 0.3254], ["Ge", 0.8778, 0.375, 0.3254], ["Si", 0.6223, 0.625, 0.3254], ["Ge", 0.8778, 0.875, 0.3254], ["Si", 0.0027, 0.0, 0.2789], ["Ge", 0.2472, 0.25, 0.2789], ["Si", 0.0027, 0.5, 0.2789], ["Ge", 0.2472, 0.75, 0.2789], ["Si", 0.5027, 0.0, 0.2789], ["Ge", 0.7472, 0.25, 0.2789], ["Si", 0.5027, 0.5, 0.2789], ["Ge", 0.7472, 0.75, 0.2789], ["Si", 0.1223, 0.375, 0.2325], ["Ge", 0.3778, 0.125, 0.2325], ["Si", 0.1223, 0.875, 0.2325], ["Ge", 0.3778, 0.625, 0.2325], ["Si", 0.6223, 0.375, 0.2325], ["Ge", 0.8778, 0.125, 0.2325], ["Si", 0.6223, 0.875, 0.2325], ["Ge", 0.8778, 0.625, 0.2325], ["Si", 0.0027, 0.25, 0.186], ["Ge", 0.2472, 0.0, 0.186], ["Si", 0.0027, 0.75, 0.186], ["Ge", 0.2472, 0.5, 0.186], ["Si", 0.5027, 0.25, 0.186], ["Ge", 0.7472, 0.0, 0.186], ["Si", 0.5027, 0.75, 0.186], ["Ge", 0.7472, 0.5, 0.186], ["Si", 0.1223, 0.125, 0.1395], ["Ge", 0.3778, 0.375, 0.1395], ["Si", 0.1223, 0.625, 0.1395], ["Ge", 0.3778, 0.875, 0.1395], ["Si", 0.6223, 0.125, 0.1395], ["Ge", 0.8778, 0.375, 0.1395], ["Si", 0.6223, 0.625, 0.1395], ["Ge", 0.8778, 0.875, 0.1395], ["Si", 0.0043, 0.9987, 0.0919], ["Ge", 0.2503, 0.2474, 0.091], ["Si", 0.0033, 0.5028, 0.0924], ["Ge", 0.2492, 0.7464, 0.0926], ["Si", 0.5046, 0.9985, 0.0922], ["Ge", 0.7485, 0.2472, 0.0958], ["Si", 0.5039, 0.5004, 0.0921], ["Ge", 0.7479, 0.7497, 0.0902], ["Si", 0.1232, 0.3766, 0.0466], ["Ge", 0.3862, 0.125, 0.0444], ["Si", 0.1266, 0.873, 0.0457], ["Ge", 0.3815, 0.6243, 0.0447], ["Si", 0.626, 0.3686, 0.0496], ["Ge", 0.875, 0.1261, 0.0491], ["Si", 0.6211, 0.8746, 0.0437], ["Ge", 0.8835, 0.6282, 0.0429], ["Si", 0.9854, 0.2628, 0.005], ["Ge", 0.2706, 0.9813, 0.9987], ["Si", 0.0286, 0.7346, 0.9978], ["Ge", 0.2389, 0.5102, 0.9967], ["Si", 0.5266, 0.2378, 0.0], ["Ge", 0.7318, 0.0242, 0.9996], ["Si", 0.485, 0.765, 0.998], ["Ge", 0.7725, 0.4691, 0.0026], ["O", 0.5583, 0.0493, 0.8282], ["O", 0.4786, 0.6554, 0.7821], ["O", 0.6786, 0.0048, 0.7015], ["O", 0.1203, 0.6232, 0.9827], ["Zr", 0.8866, 0.0196, 0.8154], ["O", 0.977, 0.7375, 0.5944], ["O", 0.5055, 0.5097, 0.8831], ["O", 0.224, 0.1916, 0.785], ["O", 0.1846, 0.4271, 0.775], ["O", 0.9973, 0.5266, 0.8898], ["O", 0.0549, 0.1775, 0.9709], ["O", 0.4902, 0.1254, 0.6579], ["Zr", 0.1128, 0.0713, 0.7454], ["O", 0.9522, 0.4078, 0.8082], ["Zr", 0.1355, 0.7748, 0.8001], ["O", 0.9942, 0.2436, 0.5513], ["Zr", 0.0741, 0.5546, 0.7206], ["Zr", 0.5995, 0.0648, 0.7617], ["O", 0.9313, 0.4293, 0.712], ["Zr", 0.632, 0.0948, 0.8886], ["O", 0.2178, 0.18, 0.8684], ["Zr", 0.3744, 0.121, 0.8305], ["O", 0.2648, 0.88, 0.7687], ["O", 0.9602, 0.4525, 0.6126], ["Zr", 0.4151, 0.8579, 0.9031], ["O", 0.4572, 0.3176, 0.9637], ["O", 0.9727, 0.1514, 0.7175], ["O", 0.5244, 0.784, 0.6037], ["O", 0.4895, 0.4769, 0.6115], ["O", 0.5416, 0.7603, 0.8658], ["O", 0.7161, 0.0534, 0.6186], ["O", 0.1632, 0.6479, 0.6698], ["O", 0.4494, 0.2628, 0.5806], ["O", 0.9445, 0.6923, 0.6937], ["O", 0.9077, 0.9189, 0.6952], ["O", 0.669, 0.7771, 0.6717], ["O", 0.9185, 0.2258, 0.6325], ["Zr", 0.3215, 0.5386, 0.8042], ["Zr", 0.6326, 0.7801, 0.8073], ["O", 0.632, 0.148, 0.9798], ["O", 0.4509, 0.165, 0.7633], ["Zr", 0.2845, 0.0202, 0.6549], ["O", 0.2262, 0.0165, 0.9442], ["O", 0.8147, 0.0387, 0.5374], ["Zr", 0.7995, 0.7888, 0.7184], ["O", 0.7113, 0.396, 0.7723], ["O", 0.748, 0.5704, 0.6107], ["O", 0.8905, 0.3579, 0.9791], ["O", 0.4576, 0.4827, 0.5056], ["Zr", 0.8624, 0.2931, 0.7599], ["Zr", 0.8165, 0.3993, 0.6564], ["O", 0.2413, 0.1555, 0.7003], ["O", 0.227, 0.4075, 0.6009], ["O", 0.764, 0.2517, 0.6977], ["O", 0.2109, 0.8625, 0.6179], ["O", 0.4694, 0.2216, 0.8755], ["Zr", 0.8534, 0.3729, 0.904], ["Zr", 0.0442, 0.8243, 0.6542], ["Zr", 0.9111, 0.5875, 0.836], ["Zr", 0.8956, 0.5908, 0.5731], ["Zr", 0.6527, 0.6245, 0.9026], ["Zr", 0.078, 0.2887, 0.6032], ["O", 0.0115, 0.649, 0.7785], ["O", 0.005, 0.7854, 0.9473], ["O", 0.7577, 0.9677, 0.8622], ["Zr", 0.3053, 0.3086, 0.7339], ["O", 0.2654, 0.4874, 0.9388], ["O", 0.773, 0.7189, 0.8519], ["O", 0.0115, 0.2773, 0.8877], ["Zr", 0.3733, 0.4335, 0.5604], ["O", 0.4274, 0.0315, 0.5083], ["O", 0.5304, 0.8846, 0.764], ["O", 0.5316, 0.984, 0.9225], ["O", 0.2104, 0.1425, 0.6033], ["O", 0.2265, 0.6608, 0.8438], ["Zr", 0.5735, 0.9581, 0.6446], ["Zr", 0.5868, 0.6341, 0.6373], ["Zr", 0.3453, 0.1304, 0.556], ["O", 0.5221, 0.7057, 0.951], ["O", 0.9544, 0.5154, 0.5156], ["Zr", 0.1335, 0.6639, 0.9068], ["O", 0.4128, 0.904, 0.6833], ["O", 0.7621, 0.7323, 0.9382], ["O", 0.3064, 0.7958, 0.5158], ["O", 0.293, 0.2872, 0.5178], ["O", 0.7597, 0.2985, 0.5184], ["O", 0.389, 0.8724, 0.9843], ["Zr", 0.1138, 0.3097, 0.8291], ["O", 0.4108, 0.3672, 0.6813], ["O", 0.7232, 0.4845, 0.947], ["O", 0.1416, 0.6279, 0.4827], ["O", 0.6206, 0.1344, 0.4767], ["O", 0.6523, 0.4831, 0.6836], ["O", 0.2637, 0.7679, 0.9211], ["O", 0.7638, 0.1381, 0.7833], ["O", 0.1445, 0.9469, 0.6927], ["Zr", 0.8566, 0.8502, 0.9055], ["O", 0.0142, 0.7507, 0.8597], ["Zr", 0.302, 0.5286, 0.6536], ["O", 0.2756, 0.408, 0.8516], ["Zr", 0.3457, 0.796, 0.5799], ["O", 0.2412, 0.6528, 0.7557], ["O", 0.9839, 0.0004, 0.8773], ["Zr", 0.9094, 0.8999, 0.5564], ["O", 0.3234, 0.6183, 0.5894], ["O", 0.7754, 0.8865, 0.7783], ["O", 0.639, 0.6188, 0.4834], ["O", 0.1619, 0.1137, 0.4848], ["O", 0.0322, 0.9338, 0.7852], ["Zr", 0.3893, 0.7837, 0.7366], ["Zr", 0.0968, 0.1103, 0.9099], ["O", 0.751, 0.2354, 0.894], ["Zr", 0.8172, 0.1963, 0.5683], ["O", 0.9936, 0.1742, 0.8005], ["Zr", 0.5375, 0.2935, 0.6407], ["O", 0.7041, 0.3096, 0.6113], ["O", 0.1911, 0.4236, 0.6929], ["O", 0.4035, 0.9884, 0.5969], ["O", 0.342, 0.9588, 0.8549], ["O", 0.7997, 0.984, 0.949], ["O", 0.4391, 0.6361, 0.6845], ["O", 0.8137, 0.7503, 0.5275], ["O", 0.4318, 0.424, 0.7678], ["O", 0.7675, 0.4963, 0.8651], ["Zr", 0.5961, 0.5063, 0.7483], ["O", 0.7074, 0.659, 0.7609], ["Zr", 0.4009, 0.385, 0.9029], ["Zr", 0.8415, 0.081, 0.6715], ["O", 0.9595, 0.9665, 0.6164], ["O", 0.0335, 0.9318, 0.5114]]}, "structure_after_r2scan": {"lattice_angstrom": [[11.106, 0.0, 0.0], [0.0, 11.106, 0.0], [0.0, 0.0, 29.861]], "sites_fractional": [["Si", 0.0498, 0.0099, 0.4677], ["Ge", 0.2316, 0.2369, 0.4602], ["Si", 0.0203, 0.5332, 0.4682], ["Ge", 0.2394, 0.7349, 0.4629], ["Si", 0.51, 0.0352, 0.4631], ["Ge", 0.7309, 0.2381, 0.4633], ["Si", 0.5249, 0.5216, 0.4631], ["Ge", 0.7352, 0.7273, 0.4693], ["Si", 0.1098, 0.3801, 0.4215], ["Ge", 0.3796, 0.1335, 0.4132], ["Si", 0.1294, 0.8746, 0.4162], ["Ge", 0.3847, 0.6262, 0.4178], ["Si", 0.6236, 0.3786, 0.4175], ["Ge", 0.8905, 0.1213, 0.4262], ["Si", 0.6171, 0.8764, 0.4253], ["Ge", 0.8821, 0.6314, 0.4192], ["Si", 0.9994, 0.2484, 0.3736], ["Ge", 0.2503, 0.0015, 0.3701], ["Si", 0.0033, 0.7531, 0.3712], ["Ge", 0.2469, 0.4984, 0.3738], ["Si", 0.5061, 0.2565, 0.3697], ["Ge", 0.7509, 0.9987, 0.3768], ["Si", 0.5055, 0.7544, 0.3727], ["Ge", 0.7516, 0.5033, 0.3723], ["Si", 0.1223, 0.125, 0.3254], ["Ge", 0.3778, 0.375, 0.3254], ["Si", 0.1223, 0.625, 0.3254], ["Ge", 0.3778, 0.875, 0.3254], ["Si", 0.6223, 0.125, 0.3254], ["Ge", 0.8778, 0.375, 0.3254], ["Si", 0.6223, 0.625, 0.3254], ["Ge", 0.8778, 0.875, 0.3254], ["Si", 0.0027, 0.0, 0.2789], ["Ge", 0.2472, 0.25, 0.2789], ["Si", 0.0027, 0.5, 0.2789], ["Ge", 0.2472, 0.75, 0.2789], ["Si", 0.5027, 0.0, 0.2789], ["Ge", 0.7472, 0.25, 0.2789], ["Si", 0.5027, 0.5, 0.2789], ["Ge", 0.7472, 0.75, 0.2789], ["Si", 0.1223, 0.375, 0.2325], ["Ge", 0.3778, 0.125, 0.2325], ["Si", 0.1223, 0.875, 0.2325], ["Ge", 0.3778, 0.625, 0.2325], ["Si", 0.6223, 0.375, 0.2325], ["Ge", 0.8778, 0.125, 0.2325], ["Si", 0.6223, 0.875, 0.2325], ["Ge", 0.8778, 0.625, 0.2325], ["Si", 0.0027, 0.25, 0.186], ["Ge", 0.2472, 0.0, 0.186], ["Si", 0.0027, 0.75, 0.186], ["Ge", 0.2472, 0.5, 0.186], ["Si", 0.5027, 0.25, 0.186], ["Ge", 0.7472, 0.0, 0.186], ["Si", 0.5027, 0.75, 0.186], ["Ge", 0.7472, 0.5, 0.186], ["Si", 0.1223, 0.125, 0.1395], ["Ge", 0.3778, 0.375, 0.1395], ["Si", 0.1223, 0.625, 0.1395], ["Ge", 0.3778, 0.875, 0.1395], ["Si", 0.6223, 0.125, 0.1395], ["Ge", 0.8778, 0.375, 0.1395], ["Si", 0.6223, 0.625, 0.1395], ["Ge", 0.8778, 0.875, 0.1395], ["Si", 0.0023, 0.9984, 0.0923], ["Ge", 0.249, 0.2472, 0.0914], ["Si", 0.0012, 0.5036, 0.0924], ["Ge", 0.2483, 0.7457, 0.0925], ["Si", 0.5013, 0.999, 0.0922], ["Ge", 0.7472, 0.2477, 0.0959], ["Si", 0.5024, 0.4996, 0.0922], ["Ge", 0.746, 0.7498, 0.0905], ["Si", 0.1181, 0.3733, 0.047], ["Ge", 0.3799, 0.1222, 0.0435], ["Si", 0.121, 0.8697, 0.0455], ["Ge", 0.377, 0.6196, 0.0438], ["Si", 0.6213, 0.3654, 0.049], ["Ge", 0.8714, 0.1234, 0.0489], ["Si", 0.616, 0.8723, 0.0437], ["Ge", 0.8772, 0.6255, 0.0423], ["Si", 0.9807, 0.26, 0.005], ["Ge", 0.263, 0.9761, 0.9988], ["Si", 0.0232, 0.7296, 0.9978], ["Ge", 0.2306, 0.505, 0.9972], ["Si", 0.5231, 0.232, 0.9998], ["Ge", 0.7276, 0.0197, 0.0003], ["Si", 0.4778, 0.7625, 0.9984], ["Ge", 0.7673, 0.4645, 0.0026], ["O", 0.5421, 0.0338, 0.8269], ["O", 0.4588, 0.6399, 0.7812], ["O", 0.6564, 0.9904, 0.6998], ["O", 0.1128, 0.6172, 0.9821], ["Zr", 0.869, 0.0057, 0.8145], ["O", 0.956, 0.7209, 0.5937], ["O", 0.4939, 0.4972, 0.8848], ["O", 0.2063, 0.1763, 0.7838], ["O", 0.1654, 0.4128, 0.7741], ["O", 0.9846, 0.513, 0.888], ["O", 0.0489, 0.1769, 0.9698], ["O", 0.4641, 0.1035, 0.6551], ["Zr", 0.0951, 0.0542, 0.7443], ["O", 0.9326, 0.3932, 0.8071], ["Zr", 0.1158, 0.7606, 0.7989], ["O", 0.9784, 0.2252, 0.5505], ["Zr", 0.0553, 0.5376, 0.7197], ["Zr", 0.5816, 0.0473, 0.7608], ["O", 0.9142, 0.4105, 0.7105], ["Zr", 0.6137, 0.0891, 0.8868], ["O", 0.2015, 0.1662, 0.8671], ["Zr", 0.3569, 0.1063, 0.8296], ["O", 0.245, 0.8665, 0.7678], ["O", 0.9375, 0.435, 0.6109], ["Zr", 0.4036, 0.8467, 0.9039], ["O", 0.4529, 0.3061, 0.9619], ["O", 0.9527, 0.129, 0.7162], ["O", 0.504, 0.7682, 0.604], ["O", 0.4686, 0.4573, 0.6109], ["O", 0.5243, 0.7477, 0.8654], ["O", 0.6949, 0.0352, 0.6169], ["O", 0.1442, 0.6281, 0.6683], ["O", 0.4258, 0.2433, 0.578], ["O", 0.9259, 0.6737, 0.6929], ["O", 0.8841, 0.8991, 0.693], ["O", 0.6507, 0.7571, 0.6715], ["O", 0.8986, 0.2082, 0.6312], ["Zr", 0.3012, 0.5239, 0.8027], ["Zr", 0.6114, 0.7636, 0.8063], ["O", 0.6275, 0.1412, 0.9795], ["O", 0.4326, 0.1477, 0.7621], ["Zr", 0.2635, 0.0048, 0.6526], ["O", 0.2149, 0.0074, 0.9442], ["O", 0.8, 0.0245, 0.536], ["Zr", 0.7813, 0.7685, 0.7182], ["O", 0.6901, 0.3774, 0.7708], ["O", 0.7262, 0.555, 0.6074], ["O", 0.8839, 0.3531, 0.9789], ["O", 0.4472, 0.4724, 0.5049], ["Zr", 0.8435, 0.2776, 0.7593], ["Zr", 0.7961, 0.3826, 0.6555], ["O", 0.2221, 0.1386, 0.6988], ["O", 0.2085, 0.3899, 0.5997], ["O", 0.7466, 0.2354, 0.6969], ["O", 0.1883, 0.8447, 0.6165], ["O", 0.4538, 0.2086, 0.8736], ["Zr", 0.8409, 0.3617, 0.9039], ["Zr", 0.0236, 0.8075, 0.653], ["Zr", 0.8935, 0.5757, 0.8353], ["Zr", 0.8772, 0.5742, 0.5712], ["Zr", 0.6411, 0.6151, 0.9029], ["Zr", 0.0602, 0.2713, 0.6027], ["O", 0.9914, 0.6341, 0.7774], ["O", 0.9956, 0.7768, 0.947], ["O", 0.7444, 0.9594, 0.8628], ["Zr", 0.2885, 0.2908, 0.733], ["O", 0.2539, 0.474, 0.9396], ["O", 0.7537, 0.7056, 0.8508], ["O", 0.996, 0.2637, 0.8862], ["Zr", 0.3553, 0.42, 0.5581], ["O", 0.4239, 0.0245, 0.5066], ["O", 0.5104, 0.8676, 0.7622], ["O", 0.5226, 0.9749, 0.9221], ["O", 0.1898, 0.126, 0.6016], ["O", 0.2051, 0.6444, 0.8422], ["Zr", 0.5533, 0.9395, 0.6431], ["Zr", 0.5687, 0.6161, 0.6365], ["Zr", 0.3219, 0.1118, 0.5516], ["O", 0.5135, 0.7021, 0.9512], ["O", 0.9473, 0.5054, 0.5139], ["Zr", 0.1176, 0.6526, 0.906], ["O", 0.3899, 0.8845, 0.6811], ["O", 0.7511, 0.7239, 0.9376], ["O", 0.2917, 0.7898, 0.5153], ["O", 0.2783, 0.278, 0.516], ["O", 0.7486, 0.2892, 0.5188], ["O", 0.378, 0.8648, 0.9831], ["Zr", 0.0961, 0.2956, 0.828], ["O", 0.3942, 0.3453, 0.6801], ["O", 0.7154, 0.4781, 0.9471], ["O", 0.135, 0.6186, 0.4807], ["O", 0.618, 0.1264, 0.4744], ["O", 0.6373, 0.4727, 0.6831], ["O", 0.2529, 0.7523, 0.9184], ["O", 0.7465, 0.1219, 0.782], ["O", 0.1238, 0.9309, 0.6912], ["Zr", 0.845, 0.8437, 0.906], ["O", 0.9962, 0.7382, 0.859], ["Zr", 0.2829, 0.5094, 0.6521], ["O", 0.2617, 0.3943, 0.8506], ["Zr", 0.3255, 0.7799, 0.5795], ["O", 0.2208, 0.6396, 0.7543], ["O", 0.9725, 0.989, 0.8757], ["Zr", 0.8956, 0.8865, 0.5549], ["O", 0.305, 0.6, 0.5871], ["O", 0.7533, 0.8715, 0.7773], ["O", 0.6302, 0.6092, 0.4825], ["O", 0.1588, 0.1012, 0.4846], ["O", 0.0114, 0.9172, 0.7834], ["Zr", 0.3685, 0.7684, 0.735], ["Zr", 0.0832, 0.0989, 0.9098], ["O", 0.7375, 0.2246, 0.8936], ["Zr", 0.7997, 0.1805, 0.5676], ["O", 0.977, 0.16, 0.7988], ["Zr", 0.5133, 0.2712, 0.637], ["O", 0.6828, 0.2915, 0.6111], ["O", 0.1741, 0.4058, 0.6921], ["O", 0.3777, 0.971, 0.5936], ["O", 0.3286, 0.9456, 0.855], ["O", 0.8006, 0.9738, 0.9512], ["O", 0.4185, 0.6168, 0.6835], ["O", 0.8012, 0.7401, 0.525], ["O", 0.4125, 0.4085, 0.7662], ["O", 0.7533, 0.4833, 0.865], ["Zr", 0.5766, 0.4901, 0.7474], ["O", 0.6892, 0.6407, 0.7613], ["Zr", 0.3869, 0.3733, 0.9028], ["Zr", 0.8201, 0.064, 0.6708], ["O", 0.9405, 0.9507, 0.6155], ["O", 0.0205, 0.9242, 0.5101]]}, "definitions": "The barrier for holes is the channel's valence edge less the insulator's, and that for electrons is the insulator's conduction edge less the channel's. By our own rule, the glass's valence edge passes over one filled level for every 20 anions, which in oxides usually puts it 0.2 to 0.7 eV under the highest, and with nitrogen can put it further. Its conduction edge passes over up to as many empty levels that are spread over fewer than ten atoms.", "run_times": ["r²SCAN and HSE06 on the channel's crystal in our DFT code (8 atoms): 40 s on 16 vCPUs (AMD EPYC).", "melt, quench and vibrations of the glass with PET-MAD, 6 runs (99 atoms): 888 to 1,535 s each on 4 vCPUs (AMD EPYC, Intel Xeon).", "r²SCAN relaxation of the glass in our DFT code, 6 runs (99 atoms): 70 to 394 s each on 16 vCPUs (AMD EPYC, Intel Xeon).", "levels of the glass in our DFT code, once with HSE06 and twice with dielectric-dependent PBE0, 6 runs (99 atoms): 195 to 486 s each on 16 vCPUs (AMD EPYC, Intel Xeon).", "melt and quench of the insulator on the channel with PET-MAD, 10 runs (218 atoms): 767 to 2,512 s each on 16 vCPUs (AMD EPYC, Intel Xeon).", "r²SCAN relaxation of the stack in our DFT code, 10 runs (218 atoms): 187 to 926 s each on 16 vCPUs (AMD EPYC, Intel Xeon)."]}